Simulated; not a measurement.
{"formula": "Ba3Au", "space_group": "P4/mmm", "property": "electric field gradients and quadrupole couplings", "method": {"name": "r²SCAN", "program": "dft", "known_error": "These runs use the DFT code's usual PAW data, as the ground state did."}, "notes": ["The gradients are for atoms at rest. Vzz is the tensor's principal value of largest size. A coupling is the size of eQVzz/h, for the isotope's tabulated quadrupole moment Q (Stone, IAEA, INDC(NDS)-0833, 2021). A site's number counts its element's sites in the structure's order.", "Spin–orbit coupling is left out, which can move the gradients at and beside Au. In our tests it moved some heavy elements' by next to nothing, and Bi's in Bi₂Se₃ by over half.", "The gradients are those of the magnetic state, whose order, uneven filling of the orbitals or slight distortion can give a site a gradient or an asymmetry that the structure's symmetry forbids. Where it makes a site's atoms differ, the largest is given. An NQR line leaves out the hyperfine field of that order, which would split it."], "caution": "Some of these results are doubtful; see the notes after them.", "values": {"sites": {"Ba1": {"Vzz_1e21_V_per_m2": -6.81, "asymmetry": 0.0, "isotope": "137Ba", "quadrupole_coupling_size_MHz": 38.8, "highest_NQR_line_MHz": 19.4}, "Ba2": {"Vzz_1e21_V_per_m2": 1.24, "asymmetry": 0.0, "isotope": "137Ba", "quadrupole_coupling_size_MHz": 7.08, "highest_NQR_line_MHz": 3.54}, "Au": {"Vzz_1e21_V_per_m2": -1.38, "asymmetry": 0.0, "Vzz_axis": "along c", "isotope": "197Au", "quadrupole_coupling_size_MHz": 18.3, "highest_NQR_line_MHz": 9.16}}}, "structure": {"cell": {"a": 4.114, "c": 11.185}, "sites": [["Ba", "1a", 0, 0, 0], ["Ba", "2h", 0.5, 0.5, 0.3336], ["Au", "1b", 0, 0, 0.5]], "relaxed_in": "r²SCAN", "starting_structure": "a calculated one from the Alexandria database"}, "ground_state": {"method": "r²SCAN", "program": "dft", "energy_above_hull_meV_per_atom": 41, "magnetic_order": "ferromagnetic"}, "notes_on_the_results": {"notes": ["The gradient at Au is less sure than the known error says. Those of linear gold(I) were 11 to 38% too small, and those of square-planar gold(III) up to 1.9 mm/s off, most of all where the measured one is near zero.", "At Ba1 and Ba2, a coarser mesh of k-points may change the gradient by up to a quarter, or by 0.04 × 10²¹ V/m² where it is small.", "The remaining notes are on the crystal's structure and ground state.", "The crystal lies 41 meV per atom above another structure of this formula, one from our own calculations in space group P6_322.", "DFT often gives a metal weak moments that the real one lacks, so this one's may not be real."]}, "run_times": {"this_property": ["r²SCAN single point with electric field gradients (4 atoms, 5,054 k-points, spin-polarised): 42 s on 16 vCPUs (AMD EPYC).", "r²SCAN single point with electric field gradients on a coarser k-mesh as a check (4 atoms, 1,960 k-points, spin-polarised): 6.0 min on 4 vCPUs (Intel Xeon).", "Together these used 35 vCPU-minutes."]}}